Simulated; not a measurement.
{"property": "core-level binding energies and their shifts (XPS)", "surface": "bare W(110)", "species": "SiMe3Cl (chlorotrimethylsilane), after a reaction on the surface. It is split into C3H9Si (bonded to the surface's W) and Cl (bonded to the surface's W). Within the adsorbate 1 Si–Cl bond opened.", "structure_from": "r²SCAN+rVV10 in our DFT code relaxed it, after a search with a learned potential. That search was for the whole adsorbate and met this product on the way, so other products may lie lower, and the barrier to it wasn't calculated. In that functional it lies at -2.58 eV from the clean slab and the free adsorbate.", "series": ["Core levels of the products of the adsorption of trimethylsilyl compounds, Me3SiX, on bare W(110), changing the group X", "Core levels of the products of the adsorption of the methylchlorosilanes on bare W(110), changing the number of Cl", "Core levels of the products of the adsorption of SiMe3Cl on the close-packed faces of bare metals, changing the metal", "Core levels of the products of the adsorption of SiMe3Cl on the metals, nitrides and oxides that meet in selective deposition, changing the surface"], "slab": "The slab was cut from the bulk crystal, with 4 atomic layers. The lowest 2 are held at the bulk's places. Here its cell has 64 W, Si, 3 C, 9 H and Cl in all, on 1.13 nm², which makes 0.88 of the added species per nm².", "definition": "A binding energy is the energy that takes one electron out of that atom's core shell, with the other electrons relaxed and the nuclei held, as in the main line of an X-ray photoelectron spectrum (XPS). It counts from the Fermi level. For a shift from a gas, the clean face's work function is added. A shift is this line less the other, so that a positive one is a higher binding energy. Its initial-state part is the change in the depth of the shell's Kohn–Sham level without a hole, and its final-state part is the rest, which is negative where the hole is better screened. Satellites, multiplets and vibrations are left out.", "method": "Plane-wave PAW DFT in VASP 6.6.1, in r²SCAN, RPBE and PBEsol, all on that one structure, with a cutoff of 450 eV, real-space projectors, Gaussian smearing of 0.15 eV, a Γ-centred 3×3 mesh, and the Coulomb kernel cut off across the vacuum. The PAW files are W_sv_GW, Si_GW, C, H and Cl_GW. Each energy is the difference of two self-consistent total energies, with and without the hole (ΔSCF). The hole is spherical and has no spin, and the rest of the core is frozen. The runs have no spin. The electron goes to the Fermi level. Our own classical correction, for a charge and its mirror image with the calculated dipole, takes out the repulsion of the hole's periodic images. Charges are Bader's, from critic2, and count the hole's own. They're only a rough guide to a shift, since a hole makes its atom's basin swell, and the border between two atoms of one element moves easily. So a species' gain of Bader electrons overstates what the hole draws from the slab, most of all where its atom is bonded to the surface. A bond here is a distance within about 0.4 Å of the sum of two covalent radii. For H that is 0.3 Å, so a line's fragment may be named without an H that bridges to the surface.", "scale": "The calculation gives only differences, so each functional is made to match one measured line of each element, which no shift depends on: Si 2p3/2 at 107.1 eV in SiH4 gas (our estimate from the 107.3 eV that Ozaki et al., 2016 give for Si 2p, which we take for the doublet's centre); Cl 2p3/2 at 207.39 eV in HCl gas (as given by Beach, 1985); C 1s at 290.84 eV in CH4 gas (as given by Wang and Chong, 2025); W 4f7/2 at 31.4 eV from the Fermi level in tungsten (as given by the X-Ray Data Booklet).", "known_errors": "Our lab check was on faces of metals, clean and with atoms or small molecules. r²SCAN missed 19 measured shifts of the substrate's own top atoms by 0.07 eV on average, or 20% of their mean size (RPBE by 0.06 eV and PBEsol by 0.06 eV), and by 0.1 at most, and had the right sign in 15 of the 15 of 0.2 eV or more. It missed 34 binding energies by 0.20 eV on average, or 0.05% (RPBE by 0.26 eV and PBEsol by 0.27 eV), and by 0.7 at most. In a change of those from one species or surface to another it missed by 0.29 eV, or 23% of the changes' mean size. That met our own marks. It had no case like this one, with such a species on this sort of substrate, so these values' errors may be larger. On the molecules by which we chose the PAW files, r²SCAN's shifts differed on average from those of all-electron PySCF, whose whole core relaxes, by 0.18 eV for Si (7%; 6 molecules; 0.11 eV in the final-state part alone), 0.09 eV for Cl (3%; 7 molecules; 0.03 eV in the final-state part alone), 0.05 eV for C (1%; 10 molecules; 0.03 eV in the final-state part alone) and 0.07 eV for W (1%; 4 molecules; 0.03 eV in the final-state part alone). In tests on Al, Cu or Ru, a line moved by 0.02 eV on average and 0.07 at most with the holes twice as far apart, at the same coverage (6 holes, in PBEsol); by 0.01 eV on average and 0.02 at most with a finer k-mesh (6 holes, in PBEsol); by 0.04 eV on average and 0.14 at most with a cutoff of 600 eV and exact projectors (6 holes, in r²SCAN). At the top of a tall species the holes' distance moved one by 0.11 eV. No thicker slab of a metal was tested. No shift of a surface species from a free molecule was checked against measurements, and such a one also has the error of the face's vacuum level. The lines are for this coverage, and include the field of the species in the other cells. In three PBEsol tests outside metals, a quarter of the coverage moved a line by 0.14 to 0.37 eV, or 14 to 27% of the species' change to the vacuum level. A line also depends on its structure: bonds 0.02 Å shorter moved one molecule's Hf 4f by 0.22 eV.", "substrate": {"about": "Its own lines are of a hole in a supercell of 64 atoms of the bulk crystal, at the slab's calculated lattice. The scales' crystals have lattices of their own, so even a pure metal's line can differ a little from the one that sets its scale.", "binding_energy_eV": {"W 4f7/2": {"r²SCAN": 31.39, "RPBE": 31.39, "PBEsol": 31.39}}, "clean_face's_work_function_eV": {"r²SCAN": 4.92, "RPBE": 4.68, "PBEsol": 4.92}, "work_function_with_the_species_in_r²SCAN_eV": 4.12}, "lines": [{"line": "Si 2p3/2", "atom": "Si1", "which_is": "Si in C3H9Si, bonded to 3 C, and to 3 W of the surface", "atoms_like_it_with_itself": 1, "bond_lengths_ang": {"C": [1.9, 1.91, 1.92], "surface W": [2.63, 2.74, 2.75]}, "height_over_the_clean_face's_outermost_heavy_atom_ang": 2.2, "binding_energy_eV": {"r²SCAN": 99.86, "RPBE": 99.91, "PBEsol": 99.95}, "shifts": [{"from": "free SiMe3Cl's Si bonded to 3 C and Cl", "eV": {"r²SCAN": -2.14, "RPBE": -2.21, "PBEsol": -2.03}, "initial-state_part_in_r²SCAN_eV": 0.63, "final-state_part_in_r²SCAN_eV": -2.77}], "in_r²SCAN": {"bader_charge_without_and_with_the_hole_e": [1.76, 0.9], "species'_gain_of_bader_electrons_with_the_hole": 0.89, "correction_for_the_hole's_images_already_included_eV": -0.01}}, {"line": "Cl 2p3/2", "atom": "Cl2", "which_is": "Cl, bonded to 3 W of the surface", "atoms_like_it_with_itself": 1, "bond_lengths_ang": {"surface W": [2.49, 2.58, 2.59]}, "height_over_the_clean_face's_outermost_heavy_atom_ang": 1.9, "binding_energy_eV": {"r²SCAN": 199.62, "RPBE": 199.67, "PBEsol": 199.7}, "shifts": [{"from": "free SiMe3Cl's Cl bonded to Si", "eV": {"r²SCAN": -0.78, "RPBE": -0.9, "PBEsol": -0.7}, "initial-state_part_in_r²SCAN_eV": 2.49, "final-state_part_in_r²SCAN_eV": -3.27}], "in_r²SCAN": {"bader_charge_without_and_with_the_hole_e": [-0.66, -0.14], "species'_gain_of_bader_electrons_with_the_hole": 0.52, "correction_for_the_hole's_images_already_included_eV": 0.0}}, {"line": "C 1s", "atom": "C3", "which_is": "C in C3H9Si, bonded to 3 H and Si, and to W of the surface", "atoms_like_it_with_itself": 2, "bond_lengths_ang": {"H": [1.09, 1.09, 1.13], "Si": [1.91], "surface W": [2.63]}, "height_over_the_clean_face's_outermost_heavy_atom_ang": 2.7, "binding_energy_eV": {"r²SCAN": 283.87, "RPBE": 283.93, "PBEsol": 283.96}, "shifts": [{"from": "free SiMe3Cl's C bonded to 3 H and Si", "eV": {"r²SCAN": -1.36, "RPBE": -1.5, "PBEsol": -1.32}, "initial-state_part_in_r²SCAN_eV": 1.51, "final-state_part_in_r²SCAN_eV": -2.87}], "in_r²SCAN": {"bader_charge_without_and_with_the_hole_e": [-0.8, -1.41], "species'_gain_of_bader_electrons_with_the_hole": 0.59, "correction_for_the_hole's_images_already_included_eV": -0.02}}, {"line": "C 1s", "atom": "C4", "which_is": "C in C3H9Si, bonded to 3 H and Si", "atoms_like_it_with_itself": 1, "bond_lengths_ang": {"H": [1.09, 1.09, 1.1], "Si": [1.9]}, "height_over_the_clean_face's_outermost_heavy_atom_ang": 3.4, "binding_energy_eV": {"r²SCAN": 283.74, "RPBE": 283.81, "PBEsol": 283.8}, "shifts": [{"from": "free SiMe3Cl's C bonded to 3 H and Si", "eV": {"r²SCAN": -1.49, "RPBE": -1.62, "PBEsol": -1.48}, "initial-state_part_in_r²SCAN_eV": 0.88, "final-state_part_in_r²SCAN_eV": -2.37}], "in_r²SCAN": {"bader_charge_without_and_with_the_hole_e": [-0.74, -1.4], "species'_gain_of_bader_electrons_with_the_hole": 0.59, "correction_for_the_hole's_images_already_included_eV": -0.06}}, {"line": "W 4f7/2", "atom": "W5", "which_is": "surface W bonded to H and 10 W, and to C and Si of the species", "atoms_like_it_with_itself": 2, "bond_lengths_ang": {"H": [2.13], "W": "2.71 to 3.19", "species C": [2.63], "species Si": [2.74]}, "height_over_the_clean_face's_outermost_heavy_atom_ang": 0.1, "binding_energy_eV": {"r²SCAN": 31.32, "RPBE": 31.33, "PBEsol": 31.33}, "shifts": [{"from": "the substrate's own line", "eV": {"r²SCAN": -0.07, "RPBE": -0.07, "PBEsol": -0.06}, "initial-state_part_in_r²SCAN_eV": 0.05, "final-state_part_in_r²SCAN_eV": -0.12}], "in_r²SCAN": {"bader_charge_without_and_with_the_hole_e": [0.13, -0.47], "correction_for_the_hole's_images_already_included_eV": 0.0}}, {"line": "W 4f7/2", "atom": "W6", "which_is": "surface W bonded to 10 W, and to Cl of the species", "atoms_like_it_with_itself": 3, "bond_lengths_ang": {"W": "2.68 to 3.19", "species Cl": [2.58]}, "height_over_the_clean_face's_outermost_heavy_atom_ang": 0.0, "binding_energy_eV": {"r²SCAN": 31.23, "RPBE": 31.24, "PBEsol": 31.25}, "shifts": [{"from": "the substrate's own line", "eV": {"r²SCAN": -0.16, "RPBE": -0.16, "PBEsol": -0.15}, "initial-state_part_in_r²SCAN_eV": 0.02, "final-state_part_in_r²SCAN_eV": -0.18}], "in_r²SCAN": {"bader_charge_without_and_with_the_hole_e": [0.09, -0.47], "correction_for_the_hole's_images_already_included_eV": 0.0}}, {"line": "W 4f7/2", "atom": "W7", "which_is": "surface W bonded to 10 W, and to Si of the species", "atoms_like_it_with_itself": 1, "bond_lengths_ang": {"W": "2.67 to 3.20", "species Si": [2.63]}, "height_over_the_clean_face's_outermost_heavy_atom_ang": 0.0, "binding_energy_eV": {"r²SCAN": 31.05, "RPBE": 31.07, "PBEsol": 31.08}, "shifts": [{"from": "the substrate's own line", "eV": {"r²SCAN": -0.34, "RPBE": -0.32, "PBEsol": -0.31}, "initial-state_part_in_r²SCAN_eV": -0.23, "final-state_part_in_r²SCAN_eV": -0.11}], "in_r²SCAN": {"bader_charge_without_and_with_the_hole_e": [0.04, -0.58], "correction_for_the_hole's_images_already_included_eV": 0.0}}], "agreement_of_the_functionals": {"shifts_whose_sign_they_agree_on": 6, "shifts_whose_sign_they_disagree_on": 0, "other_shifts_within_0.1_eV_of_zero_in_one_or_more": 1, "their_mean_span": "0.11 eV, or 12% of the shifts' mean size"}, "clean_face's_top_atoms'_binding_energies_in_r²SCAN_eV": ["W bonded to 10 W, 0.0 Å deep: 31.16", "W bonded to 14 W, 2.2 Å deep: 31.40"], "structure": {"about": "In Å, with z along the outward normal. The atoms with lines are numbered, and the rest of the species and the slab's nearest atoms follow.", "cell_ang": [[10.951, 0.0, 0.0], [-3.65, 10.325, 0.0], [0.0, 0.0, 22.0]], "atoms": ["Si1 0.00 0.00 0.00", "Cl2 0.59 -4.30 -0.27", "C3 0.05 1.84 0.52", "C4 1.19 -0.82 1.23", "W5 0.27 1.75 -2.09", "W6 0.27 -6.02 -2.17", "W7 1.18 -0.83 -2.19", "H 0.83 -0.59 2.24", "H 1.22 -1.90 1.11", "H 2.20 -0.42 1.12", "C -1.71 -0.68 0.52", "H -1.55 -1.57 1.13", "H -2.22 0.09 1.11", "H -2.52 -1.01 -0.20", "H -0.86 2.06 1.08", "H 0.93 1.98 1.16", "H 0.11 2.71 -0.20", "W -1.57 -0.85 -2.09", "W -0.71 -3.40 -2.19", "W 2.11 -3.42 -2.17", "W 2.08 0.46 -4.36", "W 1.15 -8.56 -2.23", "W 0.25 -2.13 -4.35", "W -0.61 4.31 -2.23", "W 1.16 -4.71 -4.36", "W -0.66 -7.30 -4.38", "W 3.90 -0.84 -2.21", "W 6.62 -0.84 -2.22", "W 3.02 1.74 -2.21", "W 1.17 3.03 -4.36", "W -2.49 -6.01 -2.21", "W -0.65 0.44 -4.35", "W 3.00 -2.12 -4.37", "W 2.08 -7.30 -4.36", "W -1.56 -4.72 -4.35", "W -1.56 -8.58 -2.20", "W 2.09 4.33 -2.20", "W -3.40 -3.43 -2.21"]}, "run_times": ["the ground state of a slab in VASP, in PBEsol and then RPBE and then r²SCAN (78 atoms): 5,816 s on 16 vCPUs (AMD EPYC).", "a core hole of a slab in VASP, in PBEsol and then RPBE and then r²SCAN, 7 runs (78 atoms): 3,911 to 6,420 s each on 16 vCPUs (AMD EPYC, Intel Xeon)."]}